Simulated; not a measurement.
{"formula": "HfAl2", "space_group": "P6_3/mmc", "property": "relaxed structure and ground state", "method": {"name": "PBEsol", "program": "dft", "in_general": "The crystal is relaxed with density functional theory in a plane-wave PAW code, using PBEsol, a GGA functional, with spin. DFT starts from a learned potential's guess (PET-MAD or PET-OMat) where that lies near the starting structure, and from the starting structure too where the guess goes far. A few collinear magnetic orders are tried wherever a moment survives, and the relaxation keeps the starting symmetry unless such an order lowers it. All this is at 0 K, for perfectly ordered crystals, without zero-point energy, spin–orbit coupling, a Hubbard U or long-range dispersion forces."}, "values": {"volume_Å3_per_atom": 16.92, "density_g_per_cm3": 7.61, "formation_energy_eV_per_atom": -0.448, "band_gap_eV": 0.0, "magnetic_order": "none"}, "structure": {"cell": {"a": 5.213, "c": 8.625}, "sites": [["Hf", "4f", "1/3", "2/3", 0.0642], ["Al", "2a", 0, 0, 0], ["Al", "6h", 0.8291, 0.6582, 0.25]], "relaxed_in": "PBEsol", "starting_structure": "a calculated one from the Materials Project", "before_relaxation": {"space_group": "P6_3/mmc", "cell": {"a": 5.221, "c": 8.656}, "sites": [["Hf", "4f", "1/3", "2/3", 0.0648], ["Al", "2a", 0, 0, 0], ["Al", "6h", 0.8293, 0.6586, 0.25]]}}, "notes_on_the_results": {"notes": ["Relaxed HfAl₂: space group P6_3/mmc, 12 atoms in the primitive cell, 16.92 Å³ per atom, 7.61 g/cm³", "Neighbours: Hf has 12 Al (9 at 3.06 and 3 at 3.08 Å) and 4 Hf (1 at 3.20 and 3 at 3.21 Å). Al1 has 6 Al at 2.65 Å and 6 Hf at 3.06 Å [icosahedron]. Al2 has 6 Al (2 at 2.54, 2 at 2.65 and 2 at 2.67 Å) and 6 Hf (4 at 3.06 and 2 at 3.08 Å) [icosahedron].", "Formation energy: −0.448 eV per atom, from hcp Hf (space group P6_3/mmc) and fcc Al (space group Fm-3m).", "Magnetism: no moments. No lower state came from starting with parallel spins.", "Band gap (PBEsol): none, so it is a metal. The density of states at the Fermi level, averaged over about 0.1 eV, is 0.30 per eV per atom."]}, "run_times": {"this_calculation": ["PBEsol single point, 5 runs (12 atoms): from 12 s (75 k-points, spin-polarised) to 42 s (600 k-points) on 4 vCPUs, summing to 1.7 min.", "PBEsol relaxation (12 atoms, 245 k-points, 5 steps): 18 s on 4 vCPUs (AMD EPYC).", "PBEsol single point with band energies (12 atoms, 320 k-points, bands at 125 k-points): 29 s on 4 vCPUs (AMD EPYC).", "Together these used 9.9 vCPU-minutes."]}}